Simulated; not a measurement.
{"formula": "NiPd5", "space_group": "P4/mmm", "property": "electric field gradients and quadrupole couplings", "method": {"name": "r²SCAN", "program": "our DFT code", "known_error": "In our tests on 74 crystals, none a known magnet or with a U, 83 quadrupole couplings lay typically 10% from the measured ones, but small ones can be far off, and in four salts with nearly degenerate d orbitals Fe's Mössbauer splittings were mostly 1.6 to 3 times too large."}, "notes": ["The gradients are for atoms at rest. Vzz is the tensor's principal value of largest size. A coupling is the size of eQVzz/h, for the isotope's tabulated quadrupole moment Q (Stone, IAEA, INDC(NDS)-0833, 2021). A site's number counts its element's sites in the structure's order.", "The gradient at Ni is less sure than the known error says. In our repeats of gradients over 0.3 × 10²¹ V/m² that passed our other checks, our DFT code's and VASP's sizes differed by over a quarter at 17 of 48 sites of Ni and 12 of 44 of Ir, against 4% of all others.", "The gradients are those of the magnetic state, whose order, uneven filling of the orbitals or slight distortion can give a site a gradient or an asymmetry that the structure's symmetry forbids. Where it makes a site's atoms differ, the largest is given. An NQR line leaves out the hyperfine field of that order, which would split it.", "The remaining notes are on the crystal's structure and ground state.", "r²SCAN can give a metal moments that are too large, or that the real one lacks, and can choose the wrong order."], "caution": "Some of these results are doubtful; see the notes after them.", "values": {"sites": {"Ni": {"Vzz_1e21_V_per_m2": 1.27, "asymmetry": 0.0, "Vzz_axis": "along c", "isotope": "61Ni", "quadrupole_coupling_size_MHz": 4.96, "highest_NQR_line_MHz": 2.48}, "Pd1": {"Vzz_1e21_V_per_m2": -0.54, "asymmetry": 0.0, "isotope": "105Pd", "quadrupole_coupling_size_MHz": 8.68, "highest_NQR_line_MHz": 2.6}, "Pd2": {"Vzz_1e21_V_per_m2": -1.16, "asymmetry": 0.0, "isotope": "105Pd", "quadrupole_coupling_size_MHz": 18.6, "highest_NQR_line_MHz": 5.57}, "Pd3": {"Vzz_1e21_V_per_m2": 0.83, "asymmetry": 0.0, "isotope": "105Pd", "quadrupole_coupling_size_MHz": 13.2, "highest_NQR_line_MHz": 3.95}}}, "structure": {"cell": {"a": 2.748, "c": 11.352}, "sites": [["Ni", "1a", 0, 0, 0], ["Pd", "1d", 0.5, 0.5, 0.5], ["Pd", "2g", 0, 0, 0.3253], ["Pd", "2h", 0.5, 0.5, 0.1484]], "relaxed_in": "r²SCAN", "starting_structure": "a calculated one from the Alexandria database"}, "ground_state": {"method": "r²SCAN", "program": "our DFT code", "energy_above_hull_meV_per_atom": 2, "magnetic_order": "ferromagnetic"}, "notes_on_the_results": {"notes": ["By Löwdin's projections, Ni's d orbitals hold 8.67 electrons, and dxy + dx²−y² − (dxz + dyz)/2 − dz² is +0.06, with z along the axis of Vzz. These counts move charge from anions to cations, so they compare only between sites with like neighbours, and to about 0.03 electron. A positive imbalance makes Vzz more positive, but uneven p orbitals, which aren't counted, often outweigh it.", "The gradient at Pd1, Pd2 and Pd3 is what is left of large parts that cancel. In our repeats of gradients over 0.3 × 10²¹ V/m² that passed our other checks, our DFT code's and VASP's sizes differed by over a quarter at 3 of 36 sites of Pd and 12 of 55 of Pt.", "At Pd1, Pd2 and Pd3, a coarser mesh of k-points may change the gradient by up to a quarter, or by 0.04 × 10²¹ V/m² where it is small."]}, "run_times": {"this_property": ["Our DFT code, r²SCAN single point with electric field gradients, 2 runs (6 atoms, spin-polarised): 28 s (2,048 k-points) and 55 s (4,410 k-points) on 16 vCPUs (AMD EPYC).", "Our DFT code, r²SCAN single point (6 atoms, 1,296 k-points, spin-polarised): 86 s on 4 vCPUs (AMD EPYC).", "Together these used 28 vCPU-minutes."]}}